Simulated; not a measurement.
{"title": "SiCl₄(g) + H* → SiCl₃* + HCl(g), at a surface Ge atom next to Si on H-covered Si(001)-2×1", "sort": "exchange with a surface group", "process": "epitaxy on Si from the vapour, or its doping, pretreatment or contamination", "equation": "SiCl₄(g) + H* → SiCl₃* + HCl(g)", "surface": "H-covered Si(001)-2×1: rows of dimers, eight to a cell. Each dangling bond bears H. The site is the two atoms of one dimer (Ge and Si), which each bear H. The step takes place at the first of those two atoms. In the equation, * marks a group on the surface.", "molecules": ["silicon tetrachloride"], "series": [{"series": "exchange with a surface group, as the reaction changes (crystal: Si; face: (001)-2×1; cover of the other sites: H; at a surface Ge atom next to Si)", "what_changes": "the reaction", "here": "SiCl₄(g) + H* → SiCl₃* + HCl(g)"}, {"series": "exchange with a surface group, as the site's atoms change (reaction: SiCl₄(g) + H* → SiCl₃* + HCl(g); crystal: Si; face: (001)-2×1; cover of the other sites: H)", "what_changes": "the site's atoms", "here": "at a surface Ge atom next to Si"}], "method": {"slab": "The slab has 7 atomic layers, and was built at the bulk's r²SCAN+rVV10 lattice constants. Its lowest two layers are held, as is the underside's ending of H. The top's reconstruction and cover were chosen, and weren't tested against others. For this record DFT relaxed all but the 64 held atoms of the slab's 160 (GeSi₁₁₁H₄₈), in a periodic cell of 15.37 by 15.37 Å at 90° (2.36 nm²) that is 27.5 Å high.", "dft": "Plane-wave PAW DFT in our DFT code, with a cutoff of 510 eV (around which the plane waves fade out), the single k-point (0.25, 0.25), Gaussian smearing of 0.02 eV and a dipole correction. Each gas is one molecule in a box, at the same cutoff. Structures were converged on r²SCAN+rVV10's own forces, to 0.03 eV/Å unless a doubt says otherwise, by our optimiser, in which a learned potential only chooses the next point. Each energy is then a single point with a search for lower electronic states, magnetic ones included. The values in HSE06-D3(BJ), rev-vdW-DF2, RPBE and ωB97M-V are such single points on r²SCAN+rVV10's structures, and not those methods' own minima or saddles. RPBE has no dispersion term, so can put a state that dispersion binds, as it does a large adsorbed molecule, far too high.", "search": "Paths were searched with the potential PET-MAD (PET-MAD-S 1.6, learned from r²SCAN without spin), with D3(BJ) added. From 1 choice of reacting atoms it relaxed 336 poses with the bonds half made, tried to climb from 48 of them to saddles, and drove the bonds from 30 other starts, and found 18 paths, repeats included. 2 of the lowest paths were then tried in DFT. A path, or another reaction altogether, may exist.", "zero_point_terms": "They are harmonic, from the vibrations of 11 atoms at and around the reacting bonds, with all the others held. Each is for r²SCAN+rVV10's own states, and needn't suit a method whose value is between others.", "warnings": "The optimiser's points go through the program's interface for dynamics, which can warn of a trajectory's energy whenever the search jumps to an unrelated structure. A real change of electronic state at a given structure shows against its single point, and is then listed as a doubt."}, "known_errors": ["This sort of step hasn't been checked against measurements. Where 17 of our saddles' energies from the gas were set against experiments, mostly for small molecules on silicon and metals, r²SCAN+rVV10 was off by 0.38 eV on average (70% of their mean size), and too low in 16. On the same structures the error was 0.30 eV (55%) in rev-vdW-DF2, 0.28 eV (51%) in RPBE.", "In 94 random steps of this kind, a second search with two to four times the tries found a path more than 0.1 eV lower, or one with no barrier, in 6, where barriers averaged 1.0 eV. Six slower ones hadn't ended, and neither search can find a mechanism that wasn't among its routes.", "On our structures, mostly of non-metals, VASP's single points repeated 133 of r²SCAN+rVV10's barriers to 0.008 eV on average (1% of their mean size), and 159 reaction energies to 0.012 eV (1%). A finer k-mesh moved such values by under 0.01 eV on average (under 1%), and by 0.17 eV at most.", "Energies are electronic ones, extrapolated to no smearing, with no zero-point, thermal or entropy terms and no spin–orbit coupling. They hold for this slab and coverage, and the slab's size wasn't varied for this case."], "reacting_bonds": {"where_the_product's_search_began": "the two bonds swap partners", "bonds_to_form": ["Si161–Ge11", "Cl162–H159"], "bonds_to_break": ["Si161–Cl162", "Ge11–H159"]}, "outcome": "No path for this step was found, so the barrier is unknown. One search ended thus: “It reacted in another way first.” The product is the lowest that a separate search with the potential found, relaxed by DFT.", "values": [{"quantity": "barrier", "definition": "No path was found.", "eV": null}, {"quantity": "adsorption energy", "definition": "The energy of the adsorbed complex less that of the reactants apart. It's negative where the gas binds, before it reacts. Only places near the reacting sites were searched.", "eV": {"r²SCAN+rVV10": -0.29, "HSE06-D3(BJ)": -0.44, "rev-vdW-DF2": -0.29, "RPBE": 0.25, "ωB97M-V": -0.37}, "agreement": "The slab's 4 methods with dispersion agree on the sign, and span 0.15 eV, or 52% of r²SCAN+rVV10's value. RPBE, without dispersion, has the opposite sign to r²SCAN+rVV10.", "zero_point_term_to_add_eV": {"r²SCAN+rVV10": 0.01}}, {"quantity": "reaction energy", "definition": "The energy of the products apart less that of the reactants apart. It's negative where the step releases energy.", "eV": {"r²SCAN+rVV10": 0.32, "HSE06-D3(BJ)": 0.03, "rev-vdW-DF2": 0.2, "RPBE": 0.73, "ωB97M-V": 0.23}, "agreement": "The slab's 4 methods with dispersion agree on the sign, and span 0.29 eV, or 91% of r²SCAN+rVV10's value. RPBE, without dispersion, has the same sign as r²SCAN+rVV10.", "zero_point_term_to_add_eV": {"r²SCAN+rVV10": -0.04}}], "states": {"about": "All of these are r²SCAN+rVV10's, unless a key names another method. An atom's number is its place in the cell, and a bonded neighbour is any atom within about 1.3 times the sum of the covalent radii, which at a saddle can be a mere contact. Energies count from the surface before the step, with any arriving gas far away. Stiff vibrations are the harmonic ones above 1300 cm⁻¹, of the atoms around the reacting bonds alone. Bader's charges are left out where their basins were doubtful, and on a slab with covalent bonds between like atoms, where their signs can mislead. Löwdin's are on another scale, and are too positive by the electrons that their orbitals miss, as their mean shows. A slab's gap and edges are those of the whole thin slab at its k-points, surface states and underside included, so they aren't the material's own. Those points omit Γ, so they can overstate even the slab's gap, and serve only to compare states. Where a molecule has no bound empty level, its LUMO is a state of its box. The dipole is the whole cell's, and is positive where its positive end is on top.", "in_order": [{"state": "the surface before the step", "is": "a minimum", "lengths_Å": {"Ge11–H159": 1.54}, "stiff_vibrations_per_cm": [2064, 2160], "bonded_neighbours_Å": {"Ge11": "H159 1.54, Si23 2.39, Si27 2.39, Si12 2.45", "H159": "Ge11 1.54"}, "loewdin_charges_e": {"Ge11": 0.03, "H159": -0.01, "mean of all atoms": 0.04}, "gap_eV": {"r²SCAN+rVV10": 1.98, "HSE06-D3(BJ)": 2.44}, "band_edges_from_the_vacuum_eV": {"r²SCAN+rVV10": {"highest_filled": -5.37, "lowest_empty": -3.39}, "HSE06-D3(BJ)": {"highest_filled": -5.62, "lowest_empty": -3.18}}, "dipole_e_Å": 0.21}, {"state": "the arriving gas", "is": "a molecule of SiCl₄", "lengths_Å": {"Si161–Cl162": 2.02}, "bonded_neighbours_Å": {"Si161": "Cl162 2.02, Cl163 2.02, Cl164 2.02, Cl165 2.02", "Cl162": "Si161 2.02"}, "loewdin_charges_e": {"Si161": 1.19, "Cl162": -0.2, "mean of all atoms": 0.08}, "homo_lumo_gap_eV": {"r²SCAN+rVV10": 7.08, "HSE06-D3(BJ)": 7.89}}, {"state": "the adsorbed complex", "is": "a minimum off the path, the lowest that was found with the gas whole, which may lie at another site", "energy_eV": -0.29, "lengths_Å": {"Si161–Cl162": 2.02, "Si161–H154": 3.04, "Cl164–H159": 3.02}, "stiff_vibrations_per_cm": [2101, 2159], "bonded_neighbours_Å": {"H154": "Si10 1.49", "H159": "Ge11 1.53", "Si161": "Cl162 2.02, Cl163 2.02, Cl164 2.03, Cl165 2.03", "Cl162": "Si161 2.02", "Cl164": "Si161 2.03"}, "loewdin_charges_e": {"H154": -0.07, "H159": -0.02, "Si161": 1.17, "Cl162": -0.19, "Cl164": -0.2, "mean of all atoms": 0.04}, "gap_eV": {"r²SCAN+rVV10": 1.98, "HSE06-D3(BJ)": 2.44}, "dipole_e_Å": 0.23}, {"state": "the surface after the step", "is": "a minimum", "lengths_Å": {"Si161–Ge11": 2.37}, "stiff_vibrations_per_cm": [2169], "bonded_neighbours_Å": {"Ge11": "Si161 2.37, Si27 2.40, Si23 2.40, Si12 2.45", "Si161": "Cl164 2.05, Cl163 2.05, Cl165 2.06, Ge11 2.37"}, "loewdin_charges_e": {"Ge11": -0.14, "Si161": 0.94, "mean of all atoms": 0.04}, "gap_eV": {"r²SCAN+rVV10": 1.98, "HSE06-D3(BJ)": 2.43}, "band_edges_from_the_vacuum_eV": {"r²SCAN+rVV10": {"highest_filled": -5.52, "lowest_empty": -3.54}, "HSE06-D3(BJ)": {"highest_filled": -5.78, "lowest_empty": -3.35}}, "dipole_e_Å": 0.01}, {"state": "the leaving gas", "is": "a molecule of HCl", "lengths_Å": {"Cl162–H159": 1.28}, "stiff_vibrations_per_cm": [2970], "bonded_neighbours_Å": {"H159": "Cl162 1.28", "Cl162": "H159 1.28"}, "loewdin_charges_e": {"H159": 0.28, "Cl162": -0.19, "mean of all atoms": 0.05}, "homo_lumo_gap_eV": {"r²SCAN+rVV10": 7.77, "HSE06-D3(BJ)": 8.29}}]}, "structures": {"about": "Positions in Å of the reacting groups and the atoms that hold them, with the vacuum along +z. The slab is periodic in its plane, so two bonded atoms may be printed a cell apart. The minima and saddles are r²SCAN+rVV10's.", "the surface before the step": "Ge11 8.40 7.69 15.02; Si12 10.85 7.69 14.99; Si23 7.79 5.74 13.76; Si27 7.79 9.63 13.76; H159 7.85 7.69 16.46", "the surface after the step": "Ge11 8.39 7.69 15.00; Si12 10.85 7.69 15.00; Si23 7.78 5.73 13.76; Si27 7.79 9.65 13.75; Si161 7.35 7.79 17.12; Cl163 6.26 6.10 17.51; Cl164 8.69 8.06 18.64; Cl165 6.01 9.35 17.19"}, "run_times": ["relaxations with the learned potential PET-MAD and D3(BJ) (160 atoms): 20 s on 8 vCPUs (Intel Xeon).", "search for the step's paths with the learned potential PET-MAD and D3(BJ), 2 runs (165 atoms): 6,260 to 16,433 s each on 16 vCPUs (AMD EPYC).", "r²SCAN+rVV10 relaxation in our DFT code, with the learned potential PET-MAD choosing the steps, 6 runs (160 to 165 atoms): 52 to 357 s each on 16 vCPUs (AMD EPYC, Intel Xeon).", "r²SCAN+rVV10 single point in our DFT code, with a search for lower electronic states, 6 runs (160 to 165 atoms): 114 to 339 s each on 16 vCPUs (AMD EPYC, Intel Xeon).", "r²SCAN+rVV10 relaxation of a molecule in our DFT code, with the learned potential PET-MAD choosing the steps, 2 runs (2 to 5 atoms): 13 to 19 s each on 8 vCPUs (AMD EPYC).", "r²SCAN+rVV10 single point of a molecule in our DFT code, with a search for lower electronic states, 2 runs (2 to 5 atoms): 19 to 20 s each on 8 vCPUs (AMD EPYC).", "r²SCAN+rVV10 search for saddles and their ends in our DFT code, with the learned potential PET-MAD choosing the steps, 2 runs (165 atoms): 1,884 to 4,280 s each on 16 vCPUs (AMD EPYC).", "search for the lowest product with the learned potential PET-MAD and D3(BJ) (165 atoms): 372 s on 16 vCPUs (AMD EPYC).", "rev-vdW-DF2 single point of a molecule in our DFT code, with a search for lower electronic states, 2 runs (2 to 5 atoms): 12 to 14 s each on 8 vCPUs (AMD EPYC).", "RPBE single point of a molecule in our DFT code, with a search for lower electronic states, 2 runs (2 to 5 atoms): 8 to 16 s each on 8 vCPUs (AMD EPYC, Intel Xeon).", "HSE06-D3(BJ) single point of a molecule in our DFT code, with a search for lower electronic states, 2 runs (2 to 5 atoms): 14 to 16 s each on 8 vCPUs (AMD EPYC).", "ωB97M-V single point of a molecule in our DFT code, with a search for lower electronic states, 2 runs (2 to 5 atoms): 32 to 73 s each on 8 vCPUs (AMD EPYC).", "rev-vdW-DF2 single point in our DFT code, with a search for lower electronic states, 4 runs (160 to 165 atoms): 92 to 184 s each on 16 vCPUs (AMD EPYC, Intel Xeon).", "RPBE single point in our DFT code, with a search for lower electronic states, 4 runs (160 to 165 atoms): 71 to 96 s each on 16 vCPUs (AMD EPYC).", "HSE06-D3(BJ) single point in our DFT code, with a search for lower electronic states, 3 runs (160 to 165 atoms): 21 to 28 s each on one H200.", "ωB97M-V single point in our DFT code, with a search for lower electronic states, 3 runs (160 to 165 atoms): 73 to 86 s each on one H200.", "r²SCAN+rVV10 force constants by finite differences in our DFT code, 4 runs (160 to 165 atoms): 641 to 1,292 s each on 16 vCPUs (AMD EPYC).", "r²SCAN+rVV10 force constants by finite differences in our DFT code, 2 runs (2 to 5 atoms): 28 to 76 s each on 8 vCPUs (AMD EPYC).", "HSE06-D3(BJ) single point in our DFT code, with a search for lower electronic states (165 atoms): 666 s on 16 vCPUs (AMD EPYC).", "a run of our DFT code that needed more memory (165 atoms): 2,110 s on 16 vCPUs (AMD EPYC 9755).", "ωB97M-V single point in our DFT code, with a search for lower electronic states (165 atoms): 2,549 s on 32 vCPUs (AMD EPYC 9755)."]}